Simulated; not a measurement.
{"formula": "LaPtCu2Ga2", "space_group": "Cmmm", "property": "Bader charges", "method": {"name": "r²SCAN, with Bader's analysis of the density", "program": "our DFT code", "known_error": "In our tests on over 100 crystals, our DFT code's and VASP's mean charges of an element differed by 0.01 e in the median, and by about 0.3 e at most, in perchlorates, where our DFT code's match a calculation with all the electrons."}, "notes": ["A Bader charge is not an oxidation state: in a salt it's usually smaller, and in an alloy it also counts how the atoms share the space.", "Our own script averages the atoms' charges, and gives any maximum of the density on a bond between two like atoms of a non-metal or metalloid to those atoms.", "Electrons between the atoms, as in an electride, count as an atom's unless the density has a maximum there.", "The values leave out spin–orbit coupling."], "values": {"mean_charges_e": {"La": 1.55, "Pt": -1.26, "Cu": -0.27, "Ga": 0.12}, "mean_basin_volumes_Å3": {"La": 21.4, "Pt": 23.5, "Cu": 14.8, "Ga": 14.5}}, "structure": {"cell": {"a": 5.366, "b": 9.769, "c": 3.949}, "sites": [["La", "2a", 0, 0, 0], ["Pt", "2c", 0.5, 0, 0.5], ["Cu", "4f", 0.25, 0.25, 0.5], ["Ga", "4i", 0, 0.3237, 0]], "relaxed_in": "r²SCAN", "starting_structure": "a calculated one from the Open Quantum Materials Database"}, "ground_state": {"method": "r²SCAN", "program": "our DFT code", "energy_above_hull_meV_per_atom": 108, "magnetic_order": "none"}, "run_times": {"this_property": ["Our DFT code, r²SCAN single point with Bader charges (6 atoms, 840 k-points): 38 s on 4 vCPUs (Intel Xeon)."]}}